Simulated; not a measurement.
{"formula": "RbNaMgP2O7", "space_group": "Cmc2_1", "property": "dielectric response", "method": {"name": "r²SCAN perturbation theory, at 0 K", "program": "dft", "known_error": "In our tests against measurements, in r²SCAN, electronic permittivities of main-group and closed-shell compounds were typically 4% too high (65 crystals)."}, "notes": ["The indices and the reflectance, at normal incidence, hold well below the gap and above the vibrations, and the polarisability is by Clausius and Mossotti's relation. A single permittivity is a mean over directions, and the single index and the reflectance follow from the mean electronic permittivity. The principal indices are listed lowest first, and the birefringence is their spread.", "Tensors have x along a and y in the plane of a and b, and a Born tensor is that of the atom at its site's listed position, with a row for each direction of the field. An element's sites are numbered in the structure's order.", "The listed frequencies are harmonic, at Γ and transverse, with each degenerate set given once, and a negative one is imaginary. Stability away from Γ wasn't calculated.", "The remaining notes are on the crystal's structure and ground state.", "A real form can lie above another if it is made at high pressure or temperature. DFT can also misrank two forms, as r²SCAN puts rutile above anatase, and hcp Co above bcc.", "The gap in r²SCAN is typically 20 to 30% too narrow, by our tests."], "caution": "Some of these results are doubtful; see the notes after them.", "structure": {"cell": {"a": 5.263, "b": 14.444, "c": 9.746}, "sites": [["Rb", "4a", 0, 0.1011, 0], ["Na", "4a", 0, 0.3611, 0.1942], ["Mg", "4a", 0, 0.1874, 0.4302], ["P", "4a", 0, 0.285, 0.7369], ["P", "4a", 0, 0.4445, 0.9092], ["O", "4a", 0, 0.2725, 0.5835], ["O", "4a", 0, 0.3963, 0.7566], ["O", "4a", 0, 0.4538, 0.38], ["O", "8b", 0.2369, 0.409, 0.9828], ["O", "8b", 0.2404, 0.2489, 0.8049]], "relaxed_in": "r²SCAN", "starting_structure": "a calculated one from the Materials Cloud three-dimensional crystals database, as copied in the data set Massive Atomic Diversity"}, "values": {"static_permittivity": null, "electronic_permittivity": 2.18, "ionic_permittivity": null, "refractive_index": 1.48, "principal_refractive_indices": [1.467, 1.48, 1.485], "birefringence": 0.018, "reflectance_below_the_gap": 0.037, "electronic_polarisability_Å3_per_formula_unit": 12.5, "static_permittivity_tensor": null, "electronic_permittivity_tensor": [[2.2, 0, 0], [0, 2.19, 0], [0, 0, 2.15]], "born_charges_e": [{"site": "Rb", "mean": 1.22, "tensor": [[1.36, 0, 0], [0, 1.28, 0.01], [0, 0.03, 1.03]]}, {"site": "Na", "mean": 1.08, "tensor": [[0.98, 0, 0], [0, 1.11, 0], [0, -0.06, 1.16]]}, {"site": "Mg", "mean": 2.06, "tensor": [[2.41, 0, 0], [0, 1.86, 0.01], [0, 0.12, 1.92]]}, {"site": "P1", "mean": 3.13, "tensor": [[3.1, 0, 0], [0, 2.93, 0.17], [0, 0.48, 3.35]]}, {"site": "P2", "mean": 3.02, "tensor": [[3.01, 0, 0], [0, 3.29, 0.42], [0, 0.13, 2.77]]}, {"site": "O1", "mean": -1.55, "tensor": [[-1.14, 0, 0], [0, -1.16, -0.39], [0, -0.41, -2.36]]}, {"site": "O2", "mean": -1.59, "tensor": [[-0.9, 0, 0], [0, -2.15, -0.75], [0, -0.75, -1.73]]}, {"site": "O3", "mean": -1.41, "tensor": [[-1.17, 0, 0], [0, -2.01, -0.2], [0, -0.09, -1.04]]}, {"site": "O4", "mean": -1.48, "tensor": [[-1.9, 0.38, -0.31], [0.29, -1.34, 0.01], [-0.34, 0.12, -1.21]]}, {"site": "O5", "mean": -1.5, "tensor": [[-1.92, 0.19, -0.4], [0.26, -1.23, 0.09], [-0.38, -0.01, -1.34]]}], "infrared_active_frequencies_cm-1": [-68, 60, 65, 68, 68, 77, 79, 86, 118, 135, 153, 155, 163, 201, 202, 203, 216, 220, 270, 270, 288, 299, 315, 321, 337, 350, 355, 365, 415, 426, 470, 504, 505, 512, 522, 528, 567, 578, 598, 628, 630, 749, 766, 897, 906, 1006, 1008, 1060, 1061, 1075, 1110, 1173, 1199, 1210, 1232], "permittivity_that_each_adds": null, "other_optical_frequencies_cm-1": [-37, 48, 60, 107, 154, 163, 216, 320, 340, 470, 512, 567, 1073, 1112], "highest_polar_longitudinal_frequency_cm-1": 1246}, "ground_state": {"method": "r²SCAN", "program": "dft", "energy_above_hull_meV_per_atom": 6, "magnetic_order": "none"}, "notes_on_the_results": {"notes": ["The static permittivity is too unsure to count as a result. A vibration at Γ is imaginary, at 68i cm⁻¹, so in r²SCAN the crystal would distort, unless zero-point motion or heat holds it. The ions' response holds only at a minimum. Moving the atoms along the vibration at 68i cm⁻¹ would lower the space group to Cc. From the electrons and the real vibrations alone, the static permittivity would be 5.94 along a, 5.49 along b and 4.88 along c, with a mean of 5.44. That leaves out a polar vibration that came out imaginary or at zero, so a real crystal's value may be far higher for a field along that vibration's dipole.", "The lowest optical vibration's kinetic energy is 93% O, and the highest one's 59% O and 41% P.", "By site, the lowest vibration's kinetic energy is 62% O5 and 25% O1.", "The remaining notes are on the crystal's structure and ground state.", "The crystal lies 6 meV per atom above another structure of this formula, a measured one (COD 4127085) in space group Pna2_1."]}, "run_times": {"this_property": ["r²SCAN DFPT Γ-point phonons, permittivity and Born charges with their ground state (24 atoms, 45 k-points, further k-points of its own for the field's response): 1.8 min on 16 vCPUs (Intel Xeon)."]}}